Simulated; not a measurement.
{"formula": "MnGe2Te2F2", "space_group": "P-4m2", "property": "piezoelectric response", "method": {"name": "r²SCAN, from the Berry phases and stresses of strained cells, the Born charges and the vibrations at Γ, at 0 K", "program": "dft", "known_error": "In our tests of r²SCAN on three crystals like wurtzite, d₃₃ was 2 to 20% from the measured one, and a soft crystal's coefficients, or those whose electrons' and atoms' parts largely cancel, can be much further off; none of those tests was on a magnet."}, "notes": ["The values leave out spin–orbit coupling.", "The remaining notes are on the crystal's structure and ground state.", "r²SCAN can choose the wrong magnetic order, or give one to a crystal that really has none."], "caution": "The crystal's structure or ground state is in some doubt; see the notes after the results.", "structure": {"cell": {"a": 3.936, "c": 9.434}, "sites": [["Mn", "1a", 0, 0, 0], ["Ge", "2g", 0, 0.5, 0.3561], ["Te", "2g", 0, 0.5, 0.8032], ["F", "1c", 0.5, 0.5, 0.5], ["F", "1d", 0, 0, 0.5]], "relaxed_in": "r²SCAN", "starting_structure": "a calculated one from the Open Quantum Materials Database"}, "values": {"largest_longitudinal_e_C_per_m2": null, "largest_longitudinal_d_pC_per_N": null, "largest_shear_d_pC_per_N": null, "size_of_hydrostatic_d_pC_per_N": null, "largest_longitudinal_g_mV_m_per_N": null, "largest_thickness_coupling_k2_percent": null, "largest_shear_thickness_coupling_k2_percent": null, "largest_clamped_film_e31f_C_per_m2": null, "largest_harvesting_figure_GPa": null, "e_C_per_m2": null, "d_pC_per_N": null}, "ground_state": {"method": "r²SCAN", "program": "dft", "energy_above_hull_meV_per_atom": 435, "magnetic_order": "antiferromagnetic"}, "notes_on_the_results": {"notes": ["No reliable coefficients were found. A vibration at Γ is imaginary, at 164i cm⁻¹, so in r²SCAN the crystal would distort, unless zero-point motion or heat holds it. The response to a strain is given only at a minimum. That vibration's kinetic energy is 59% Ge and 33% F. Moving the atoms along the vibration at 164i cm⁻¹ would lower the space group to Pm or C2, or further, depending on how its components are combined.", "The remaining notes are on the crystal's structure and ground state.", "Without a U, the gap in r²SCAN of a compound with moments on an open d shell can be several times too narrow."]}, "run_times": {"this_property": ["r²SCAN finite-difference Γ-point phonons with their ground state (14 atoms, 72 k-points, spin-polarised): 1.7 min on 16 vCPUs (AMD EPYC).", "r²SCAN single point with Berry-phase polarisation, 13 runs (14 atoms, 7×7×7 k-mesh, spin-polarised): 16 to 94 s each on 16 vCPUs (AMD EPYC), summing to 11 min.", "HSE06 single point (14 atoms, 32 k-points, spin-polarised): 31 s on 16 vCPUs (AMD EPYC).", "HSE06 DFPT permittivity and Born charges with their ground state (14 atoms, 32 k-points, spin-polarised): 23 min on 32 vCPUs (AMD EPYC).", "PBEsol+U single point, 5 runs (14 atoms, spin-polarised): from 6 s (25 k-points, light settings) to 17 s (147 k-points) on 4 vCPUs (AMD EPYC), summing to 58 s.", "PBEsol+U search for the lowest filling of the orbitals, 2 runs (14 atoms, 9 k-points, spin-polarised, light settings): 7 s each on 4 vCPUs (AMD EPYC).", "PBEsol+U single point with band energies (14 atoms, 147 k-points, bands at 60 k-points, spin-polarised): 20 s on 16 vCPUs (AMD EPYC).", "PBEsol+U single point with band energies (14 atoms, 147 k-points, bands at 18 k-points, spin-polarised): 25 s on 4 vCPUs (AMD EPYC).", "PBEsol+U DFPT permittivity and Born charges with their ground state (14 atoms, 72 k-points, further k-points of its own for the field's response, spin-polarised): 60 s on 16 vCPUs (AMD EPYC).", "Together these used 16 vCPU-hours."]}}